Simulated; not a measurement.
{"formula": "K2Al2O3F2", "space_group": "C2/m", "property": "electronic permittivity and Born charges", "method": {"name": "HSE06 perturbation theory, with the ions held, on the structure from r²SCAN", "program": "dft", "known_error": "In our tests of HSE06 on 19 crystals without moments, the electronic permittivity was typically 2% from the measured one, and at worst 35% too low."}, "notes": ["The indices and the reflectance, at normal incidence, hold well below the gap and above the vibrations, and the polarisability is by Clausius and Mossotti's relation. A single permittivity is a mean over directions, and the single index and the reflectance follow from the mean electronic permittivity. The principal indices are listed lowest first, and the birefringence is their spread.", "Tensors have x along a and y in the plane of a and b, and a Born tensor is that of the atom at its site's listed position, with a row for each direction of the field. An element's sites are numbered in the structure's order.", "The structure's stability wasn't tested in HSE06.", "The remaining notes are on the crystal's structure and ground state.", "The gap in r²SCAN is typically 20 to 30% too narrow, by our tests."], "values": {"electronic_permittivity": 2.15, "refractive_index": 1.47, "principal_refractive_indices": [1.463, 1.469, 1.472], "birefringence": 0.009, "reflectance_below_the_gap": 0.036, "electronic_polarisability_Å3_per_formula_unit": 9.25, "electronic_permittivity_tensor": [[2.17, 0, 0], [0, 2.16, 0], [0, 0, 2.14]], "born_charges_e": [{"site": "K1", "mean": 1.17, "tensor": [[1.13, 0, -0.02], [0, 1.22, 0], [-0.03, 0, 1.17]]}, {"site": "K2", "mean": 1.17, "tensor": [[1.12, 0, -0.01], [0, 1.11, 0], [0.01, 0, 1.29]]}, {"site": "Al", "mean": 2.43, "tensor": [[2.59, 0, 0.01], [-0.1, 2.44, 0.17], [0, 0.1, 2.24]]}, {"site": "O1", "mean": -1.71, "tensor": [[-2.19, 0.28, 0.41], [0.31, -1.47, -0.21], [0.39, -0.16, -1.48]]}, {"site": "O2", "mean": -1.68, "tensor": [[-2.14, 0, -0.39], [0, -1.48, 0], [-0.34, 0, -1.44]]}, {"site": "O3", "mean": -1.69, "tensor": [[-1.38, 0, -0.01], [0, -2.2, 0], [-0.03, 0, -1.48]]}, {"site": "F", "mean": -1.06, "tensor": [[-0.87, 0.02, -0.01], [0.03, -1.03, 0.27], [0, 0.26, -1.28]]}]}, "structure": {"cell": {"a": 11.251, "b": 8.147, "c": 6.087, "beta": 91.72}, "sites": [["K", "4i", 0.1002, 0, 0.7421], ["K", "4i", 0.3387, 0, 0.3311], ["Al", "8j", 0.1257, 0.2982, 0.1468], ["O", "4e", 0.25, 0.25, 0], ["O", "4g", 0, 0.2363, 0], ["O", "4i", 0.3762, 0, 0.7646], ["F", "8j", 0.1318, 0.1834, 0.388]], "relaxed_in": "r²SCAN", "starting_structure": "a calculated one from the Materials Project"}, "ground_state": {"method": "r²SCAN", "program": "dft", "energy_above_hull_meV_per_atom": 23, "magnetic_order": "none"}, "run_times": {"this_property": ["HSE06 single point (18 atoms, 12 k-points): 9 s on 16 vCPUs (AMD EPYC).", "HSE06 DFPT permittivity and Born charges with their ground state (18 atoms, 12 k-points, further k-points of its own for the field's response): 58 s on 16 vCPUs (AMD EPYC).", "Together these used 18 vCPU-minutes."]}}